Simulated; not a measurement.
{"formula": "Sr8IrPd2", "space_group": "C2/m", "property": "Bader charges", "method": {"name": "r²SCAN+rVV10, with Bader's analysis of the density", "program": "our DFT code", "known_error": "In our tests on over 100 crystals, our DFT code's and VASP's mean charges of an element differed by 0.01 e in the median, and by about 0.3 e at most, in perchlorates, where our DFT code's match a calculation with all the electrons."}, "notes": ["Sites are numbered by element in the order of the structure's list, and are given only where an element's atoms differ by 0.05 e or more.", "A Bader charge is not an oxidation state: in a salt it's usually smaller, and in an alloy it also counts how the atoms share the space.", "Our own script averages the atoms' charges, and gives any maximum of the density on a bond between two like atoms of a non-metal or metalloid to those atoms.", "Electrons between the atoms, as in an electride, count as an atom's unless the density has a maximum there.", "The values leave out spin–orbit coupling."], "values": {"mean_charges_e": {"Sr": 0.82, "Ir": -2.61, "Pd": -1.97}, "charges_of_unlike_sites_e": {"Sr1": 0.87, "Sr2": 0.68, "Sr3": 0.86}, "mean_basin_volumes_Å3": {"Sr": 38.0, "Ir": 55.0, "Pd": 48.5}}, "structure": {"cell": {"a": 14.241, "b": 7.862, "c": 8.138, "beta": 90.14}, "sites": [["Sr", "4i", 0.1946, 0, 0.8846], ["Sr", "4i", 0.2875, 0, 0.3981], ["Sr", "8j", 0.0373, 0.2407, 0.2555], ["Ir", "2a", 0, 0, 0], ["Pd", "4i", 0.0963, 0, 0.5458]], "relaxed_in": "r²SCAN+rVV10", "starting_structure": "a calculated one from the Alexandria database"}, "ground_state": {"method": "r²SCAN+rVV10", "program": "our DFT code", "energy_above_hull_meV_per_atom": 95, "magnetic_order": "none"}, "run_times": {"this_property": ["Our DFT code, r²SCAN+rVV10 single point with Bader charges (11 atoms, 200 k-points): 26 s on 16 vCPUs (Intel Xeon)."]}}